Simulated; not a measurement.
{"formula": "SnTaF7", "space_group": "P2_1/m", "property": "lattice thermal conductivity", "of": {"temperature_K": 300}, "method": {"name": "harmonic phonons by finite displacements in r²SCAN+rVV10", "program": "Our DFT code for the forces and phonopy 4.13 for the interpolation, with our own scripts for the force constants and sums", "known_error": "In our tests of r²SCAN, 11 of 136 crystals with a measured structure had an imaginary mode, and in 7 crystals whose lowest mode was at 20i to 73i cm⁻¹, VASP's lay within 9 cm⁻¹ of it."}, "notes": ["The values leave out spin–orbit coupling.", "The remaining notes are on the crystal's structure and ground state.", "The gap of a halide in r²SCAN+rVV10 is typically 25 to 35% too narrow, by our tests.", "With spin–orbit coupling a gap in r²SCAN+rVV10 is usually too narrow, so it needn't be nearer the real one than the gap without."], "caution": "Some of these results are doubtful; see the notes after them.", "structure": {"cell": {"a": 4.88, "b": 7.272, "c": 6.695, "beta": 93.29}, "sites": [["Sn", "2e", -0.0462, 0.25, 0.3244], ["Ta", "2e", 0.4578, 0.25, 0.7973], ["F", "2e", 0.1496, 0.25, 0.9578], ["F", "2e", 0.5949, 0.25, 0.5149], ["F", "2e", 0.6204, 0.25, 0.0821], ["F", "4f", 0.2042, 0.0706, 0.6505], ["F", "4f", 0.3163, 0.5399, 0.194]], "relaxed_in": "r²SCAN+rVV10", "starting_structure": "a calculated one from the Open Quantum Materials Database"}, "values": {"conductivity_W_per_m_K": null}, "ground_state": {"method": "r²SCAN+rVV10", "program": "our DFT code", "energy_above_hull_meV_per_atom": 0, "magnetic_order": "none"}, "notes_on_the_results": {"notes": ["No conductivity was calculated, since the Boltzmann equation needs every phonon to be real.", "There are imaginary modes at 4 of the 8 wavevectors that were calculated. The lowest calculated mode is 38i cm⁻¹ at Γ. It has 52% of its kinetic energy on Sn and 42% on F, and moves the atoms mostly along b. F moves furthest. So the crystal would distort at 0 K, unless zero-point motion prevents it. Heat can make such a structure stable, which harmonic phonons can't show."]}, "run_times": {"this_property": ["Our DFT code, r²SCAN+rVV10 single point (18 atoms, 48 k-points): 18 s on 4 vCPUs (AMD EPYC).", "Our DFT code, r²SCAN+rVV10 single point, 136 runs: from 5 s (18 atoms, 48 k-points) to 21 s (36 atoms, 24 k-points) on 16 vCPUs, summing to 32 min.", "Our DFT code, r²SCAN DFPT permittivity and Born charges with their ground state (18 atoms, 40 k-points, further k-points of its own for the field's response): 13 s on 16 vCPUs (AMD EPYC).", "phonopy, phonon spectrum and thermal properties from given force constants (18 atoms): 6 s on 4 vCPUs (AMD EPYC).", "phonopy, phonon density of states from given force constants (18 atoms): 4 s on 4 vCPUs (AMD EPYC).", "Together these used 8.5 vCPU-hours."]}}